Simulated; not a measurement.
{"formula": "Ba2Ge", "space_group": "Pnma", "property": "point defect", "of": {"defect": "interstitial Ge"}, "method": {"name": "DD-RSH-CAM supercell at one k-point, with the atoms held where r²SCAN left them after a search in PBEsol, and corrected for its size, with a higher spin's energy counted from its closed shell's by a second code", "program": "VASP 6.6.1, with our DFT code for the band gap and the permittivities, our DFT code for the energy of a higher spin against its closed shell, and pydefect 0.10.1 for the correction", "known_error": "This sort of defect wasn't checked systematically, but donors' levels deeper than 0.1 eV were 0.4 eV from measured ones on average, and anion vacancies' 0.2 eV. None of those checks against measurement had a state whose energy was counted from its closed shell's by a second code, as one is here."}, "notes": ["Charges from +4 to −2 were calculated, in a supercell of 48 atoms whose images lie 13.2 Å apart. There, at one mean-value k-point, away from Γ, VASP relaxed 30 defect structures with PBEsol, and then, with r²SCAN, the best at each charge that the defect held. A relaxation stops, often at its first step in the second functional, once it is predicted to gain under 4 meV more in the first or 8 meV in the second, and that gain is counted. One that runs out of steps may have up to 50 meV left. The size correction (after Kumagai and Oba) uses a static permittivity of 25 to 38 by axis, from our DFT code's perturbation theory with r²SCAN. That functional gives this crystal a direct gap of only 0.19 eV, so the permittivity is a rough one, from a coarse k-mesh that avoids the points of high symmetry."], "caution": "Some of these results are doubtful; see the notes after them.", "values": {"host_band_gap_eV": 0.19, "stable_charges": [1, 0], "transition_levels": [{"charges": "+1/0", "above_valence_band_eV": 0.11, "below_conduction_band_eV": 0.08}]}, "structure": {"cell": {"a": 8.485, "b": 5.443, "c": 10.143}, "sites": [["Ba", "4c", 0.0173, 0.25, 0.1716], ["Ba", "4c", 0.1466, 0.25, 0.5846], ["Ge", "4c", 0.2491, 0.25, 0.9017]], "relaxed_in": "r²SCAN", "starting_structure": "a measured one from the Crystallography Open Database"}, "ground_state": {"method": "r²SCAN", "program": "our DFT code", "energy_above_hull_meV_per_atom": 0, "magnetic_order": "none"}, "notes_on_the_results": {"notes": ["Those differ slightly, which adds to the error of any difference between the runs, and can by itself fail a check.", "VASP then ran DD-RSH-CAM on five of the defect's structures and on the perfect cell, with the atoms held. Those are the states that were stable in r²SCAN or might become so, and the hybrid hasn't tested any other charge. The valence-band top is the perfect cell's highest level, moved by r²SCAN's step from its k-point to the true top, and the gap of 0.2 eV is DD-RSH-CAM's by our DFT code. DD-RSH-CAM's share of exact exchange falls from 100% at short range to 6% at long range, which is the inverse of the crystal's electronic permittivity, and is half way between at 0.4 Å.", "As the Fermi level rises through the gap, the defect's charge goes from +1 to 0. (+1/0) lies 0.11 eV above the valence-band top and 0.08 eV below the conduction-band bottom. No negative state was found to be stable in the gap (though the crossing (0/−1) lies only 0.04 eV inside the conduction band).", "At a charge of +1, with one unpaired electron and 36% of the atoms' spin on one Ge, it has 2 Ge at 2.48 to 2.63 Å. At a charge of 0, with two unpaired electrons and 37% of the atoms' spin on two Ge, it has 1 Ge at 2.37 Å, and one Ge atom has moved 1.0 Å away from it.", "Where a closed shell's last filled and first empty orbitals lay close in energy and were at least partly localised, our DFT code relaxed it in r²SCAN both without spin and as a triplet. For the charge of 0, where they lay 0.20 eV apart, the triplet was then relaxed in VASP too, and there it lies 0.09 eV lower than the closed shell, and so takes its place. So the spin at 0 is unsure in r²SCAN. Our DFT code then ran DD-RSH-CAM on both spins, each held at its own structure in r²SCAN. The higher spin's energy is VASP's for the closed shell plus our DFT code's difference, and its atoms' spins are our DFT code's, by Hirshfeld's partition. In DD-RSH-CAM the triplet at 0 is 0.03 eV lower than the closed shell, and takes its place. That is too near for DD-RSH-CAM to settle the spin. No state with opposed spins and no net moment was sought.", "Each charge's spin was chosen at a k-point that splits degenerate levels, and in PBEsol unless another came close there or a triplet was run as above, so a higher one may be the true one. Only its likeliest places were calculated, so a lower one may have been missed. Only the nearest neighbours are listed, so longer bonds may be left out.", "The level (+1/0) lies so near the valence-band top that the charge +1 may not be stable.", "The remaining notes are on the crystal's structure and ground state.", "In r²SCAN, a gap as narrow as this crystal's is often half the real one, or less."]}, "run_times": {"this_property": ["Our DFT code, r²SCAN DFPT permittivity and Born charges with their ground state (12 atoms, 90 k-points, further k-points of its own for the field's response): 1.8 min on 16 vCPUs (AMD EPYC).", "Our DFT code, RPA@r²SCAN dielectric matrix at one q-point with its ground state (12 atoms, 2 k-points, 1,954 empty bands, 150 eV screening cutoff): 72 s on 16 vCPUs (AMD EPYC).", "Our DFT code, DD-RSH-CAM single point (12 atoms, 32 k-points): 1.9 min on 32 vCPUs (AMD EPYC).", "Our DFT code, DD-RSH-CAM's screened stand-in single point with band energies, 2 runs (12 atoms, 32 k-points): 2.4 min (bands at 2 k-points) and 2.4 min (bands at 4 k-points) on 32 vCPUs (AMD EPYC).", "Our DFT code, r²SCAN single point, 2 runs (12 atoms): 12 s (24 k-points) and 19 s (90 k-points) on 4 vCPUs (AMD EPYC).", "Our DFT code, HSE06 single point with band energies, 2 runs (12 atoms, 32 k-points): 1.9 min (bands at 2 k-points) and 2.0 min (bands at 4 k-points) on 32 vCPUs (AMD EPYC).", "Our DFT code, r²SCAN single point with band energies (12 atoms, 54 k-points, bands at 4 k-points): 17 s on 4 vCPUs (AMD EPYC).", "Our DFT code, r²SCAN DFPT permittivity and Born charges with their ground state (12 atoms, 24 k-points): 3.1 min on 16 vCPUs (AMD EPYC).", "Our DFT code, r²SCAN DFPT Γ-point phonons with their ground state (12 atoms, 24 k-points): 9.8 min on 16 vCPUs (AMD EPYC).", "pydefect, finite-size charge corrections, 31 runs: 2 to 4 s each on 4 vCPUs (AMD EPYC), summing to 75 s.", "Our DFT code, r²SCAN relaxation of a supercell's atoms, to compare its spins, 2 runs (49 atoms, 1 k-point): 90 s (2 steps) and 5.9 min (spin-polarised, 6 steps) on 4 vCPUs (Intel Xeon).", "Our DFT code, DD-RSH-CAM single point of a supercell, to compare its spins, 2 runs (49 atoms, 1 k-point): 2.2 min and 9.6 min (spin-polarised) on 4 vCPUs (Intel Xeon).", "Its runs, timed or not, include those on the perfect crystal, and the semilocal search for the defect's structures."]}}